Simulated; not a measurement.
{"formula": "RbYCoCl6", "space_group": "C2", "property": "effective masses", "method": {"name": "r²SCAN+U+rVV10 without spin–orbit coupling or phonons, as the bare bands' conductivity masses, averaged over each edge's carriers at 300 K", "program": "The DFT code and BoltzTraP2 26.3.1"}, "notes": ["A carrier's mass is the harmonic mean over directions.", "The distance to the next band is the least at one k-point, among the states within 0.1 eV of the edge.", "A density-of-states mass is that of one band with both spins which would hold as many carriers.", "The moments are held in their order, which a real crystal may have lost at 300 K. Another order, even of nearly the same energy, can halve or double a heavy mass.", "Values are capped at 50 mₑ. A heavier mass is only rough, and the interpolation's noise can make it far too light.", "These masses can depend strongly on the U, and with the same U two codes differed by a quarter in one of our tests. Real carriers in such a crystal may hop as small polarons, which are left out.", "Coordinates of k are in the reciprocal axes of the conventional cell.", "The remaining notes are on the crystal's structure and ground state.", "The crystal's structure is within 0.1 Å of space group P312.", "In our tests on five chlorides and bromides, the gap in r²SCAN with a U was up to 1.5 eV too narrow.", "r²SCAN+U+rVV10 can choose the wrong magnetic order, or give one to a crystal that really has none.", "With a U, an order of the d orbitals can distort a crystal far more than it really does."], "caution": "Some of these results are doubtful; see the notes after them.", "structure": {"cell": {"a": 6.594, "b": 11.478, "c": 7.135, "beta": 90.09}, "sites": [["Rb", "2a", 0, 0, 0], ["Y", "2b", 0, 0.3338, 0.5], ["Co", "2b", 0, 0.6664, 0.5], ["Cl", "4c", 0.1248, 0.5097, 0.7071], ["Cl", "4c", 0.1688, 0.8106, 0.7032], ["Cl", "4c", 0.1988, 0.1798, 0.7038]], "relaxed_in": "r²SCAN+U+rVV10 (U = 2.3 eV on Co)", "starting_structure": "a calculated one from the Alexandria database"}, "values": {"electron_mass_mₑ": "over 50", "electron_masses_by_direction_mₑ": {"along b": 30, "at 3° from the normal to the bc plane": "over 50", "at 3° from c": "over 50"}, "electron_density_of_states_mass_mₑ": 13, "effective_density_of_conduction_states_at_300_K_per_cm3": 1.2e+21, "conduction_bottom_at": "zone-boundary point k = (0, 1, 0)", "distance_to_the_next_conduction_band_of_its_spin_eV": 0.6, "distance_to_the_conduction_bottom_of_the_other_spin_eV": 1.58, "hole_mass_mₑ": 9.3, "hole_masses_by_direction_mₑ": {"along b": 6.3, "at 4° from a": 8.3, "at 4° from the normal to the ab plane": 24}, "hole_density_of_states_mass_mₑ": 6.7, "effective_density_of_valence_states_at_300_K_per_cm3": 4.4e+20, "valence_top_at": "near k = (0, 0, 0.2)", "distance_to_the_next_valence_band_of_its_spin_eV": 0.0, "distance_to_the_valence_top_of_the_other_spin_eV": 0.07}, "ground_state": {"method": "r²SCAN+U+rVV10", "program": "dft", "energy_above_hull_meV_per_atom": 42, "magnetic_order": "ferromagnetic", "kind_of_order_is_decided_in_this_method": false}, "notes_on_the_results": {"notes": ["Electrons, whose edge lies at the zone-boundary point k = (0, 1, 0): 30.0 mₑ along b, 53 at 3° from the normal to the bc plane and 440 at 3° from c, with a harmonic mean of 55. Their density-of-states mass, that of one band with both spins which would hold as many carriers as all their valleys do, is 12.9 mₑ. At the edge's own wavevector, the next band of its spin lies 0.75 eV higher. Among the states within 0.1 eV of the edge, that vertical distance falls to about 0.60 eV. The other spin's edge lies about 1.58 eV higher.", "The remaining notes are on the crystal's structure and ground state.", "The crystal's relaxation began in space group P312 with 9 atoms in the primitive cell, and didn't keep that symmetry.", "The magnetic order is undecided, since the lowest states are too close to rank with confidence."], "on_the_method": {"known_error": "We have no test on magnets or on bands as narrow as its electrons' and holes', whose masses depend strongly on the functional and the U, and whose real carriers often hop as small polarons."}}, "run_times": {"this_property": ["r²SCAN+U+rVV10 single point with band energies, 6 runs (9 atoms, 144 k-points, spin-polarised): from 24 s (bands at 1 k-point) to 65 s (bands at 301 k-points) on 16 vCPUs (Intel Xeon), summing to 4.3 min.", "BoltzTraP2, band interpolation and Boltzmann transport (9 atoms, 7 bands, 353 irreducible k-points): 7 s on 4 vCPUs (AMD EPYC).", "Together these used 69 vCPU-minutes."]}}